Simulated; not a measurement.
{"formula": "Sc4SiTe3", "space_group": "P2/c", "property": "orbital make-up of the electronic states", "method": {"name": "r²SCAN, with Löwdin's projections of the states", "program": "our DFT code", "known_error": "In our tests on 61 crystals, our DFT code and VASP agreed within 0.05 eV on a centre and 1 point on a share nine times in ten, but another choice of orbitals often changes a share by 10 to 60% of itself, and typically moves a centre by 0.1 eV, or by 0.3 for an early metal's d and 0.7 for a metal's p."}, "notes": ["Our DFT code projects the states on free atoms' orbitals, made orthogonal by Löwdin's method, and our own script averages over energy, so counts and shares are approximate.", "A shell's centre is the mean energy of the middle 80% of its filled states, over all its element's atoms, and its marks are the means around their 10% and 90% points. Its count includes its share of the bonds, so a formally empty shell has one too.", "Energies are from the Fermi level, and states are counted down to −17 eV. A shell may have gaps between its marks, so its centre is a mean and needn't be a level. Weight in a distant band can pull a mark far out, and the centre too.", "Densities of states are of both spins, and are converged to about 5%, except beside narrow peaks and in dips. Those at the Fermi level are averaged over about 0.1 eV, so beside a steep edge they take in its tail.", "The rest of the states lies in shells that aren't named, such as most elements' outer s, or in no orbital, as between the atoms. Most metals' empty p shells aren't projected on, so their neighbours' counts and shares take in part of that weight.", "The d shell of Sc is wide enough to take in part of the neighbours' states, so its weight in the filled states and at the Fermi level can be too high.", "These states are calculated without spin–orbit coupling, which would split Te 5p."], "structure": {"cell": {"a": 7.151, "b": 8.225, "c": 7.041, "beta": 109.16}, "sites": [["Sc", "4g", 0.2177, 0.1111, 0.0017], ["Sc", "4g", 0.2286, 0.3428, 0.4744], ["Si", "2e", 0, 0.1166, 0.25], ["Te", "2e", 0, 0.619, 0.25], ["Te", "2f", 0.5, 0.3802, 0.25], ["Te", "2f", 0.5, 0.8774, 0.25]], "relaxed_in": "r²SCAN", "starting_structure": "a calculated one from the Alexandria database"}, "values": {"filled_shells": {"Sc 3d": {"electrons_per_atom": 1.9, "centre_eV": -2.61, "lower_mark_eV": -6.8, "upper_mark_eV": -0.3}, "Si 3p": {"electrons_per_atom": 3.4, "centre_eV": -2.27, "lower_mark_eV": -4.3, "upper_mark_eV": -1.6}, "Te 5s": {"electrons_per_atom": 1.7, "centre_eV": -12.45, "lower_mark_eV": -13.0, "upper_mark_eV": -11.5}, "Te 5p": {"electrons_per_atom": 4.7, "centre_eV": -4.09, "lower_mark_eV": -5.5, "upper_mark_eV": -2.6}}, "states_at_the_fermi_level_per_eV_per_atom": 0.46, "mean_states_per_eV_per_atom_in_ranges_from_the_fermi_level": {"−1.5 to 0 eV": 0.19, "−0.3 to 0 eV": 0.44, "0 to 0.3 eV": 0.48, "0 to 1.5 eV": 1.11}, "shares_at_the_fermi_level_percent": {"Sc 3d": 88, "Te 5p": 4, "Si 3p": 1, "the rest": 6}, "states_at_the_fermi_level_per_eV_per_atom_of_its_element": {"Sc 3d": 0.81, "Si 3p": 0.046, "Te 5s": 0.003, "Te 5p": 0.05}}, "ground_state": {"method": "r²SCAN", "program": "our DFT code", "energy_above_hull_meV_per_atom": 5, "magnetic_order": "none"}, "notes_on_the_results": {"notes": ["Within 1.5 eV of the Fermi level the density of states, per eV and atom and averaged over about 0.1 eV, is highest (2.02) at the upper end of that range. Within 1.5 eV of the Fermi level it is lowest (0.028) at −1.05 eV."]}, "run_times": {"this_property": ["Our DFT code, r²SCAN single point with density of states (16 atoms, 180 k-points, 800-point k-mesh for the density of states): 76 s on 16 vCPUs (AMD EPYC)."]}}